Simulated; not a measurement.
{"formula": "La2CrGa6", "space_group": "Fm-3m", "property": "magnetic ground state among collinear orders", "method": {"name": "r²SCAN", "program": "dft", "known_error": "On metals of V to Ni other than oxides and halides in our tests, it told rightly whether a magnet has a net moment or is an antiferromagnet in 82 of 96, made strong magnets' net moments 14% too large on average, and gave moments to 13 of 22 that have no magnetic order. Its competing phases and elements may have used any of our builds. Put on one zero, their energies agreed within 0.13 meV per atom in nine of ten, but about one magnetic run in fifty ended in another state."}, "notes": ["The moments are spins alone, and a site's is that within a sphere whose radius is about 0.4 of its atom's shortest bond.", "r²SCAN puts the magnetic metals Cr, Fe and Co too low in energy beside many of their compounds, so one that has been made can seem unstable, most of all where that element is among its competing phases.", "Plain r²SCAN's moments in the antiferromagnetic metals that we tested were about right where the measured ones are large, but 1 to 2 μB too high where those are about 2 μB or less. Plain r²SCAN also gives moments, small or large, to many metals that have no magnetic order."], "caution": "Some of these results are doubtful; see the notes after them.", "values": {"magnetic_order": "antiferromagnetic", "kind_of_order_is_decided_in_this_method": true, "net_moment_μB_per_formula_unit": 0.0, "site_moments_μB": {"Cr": [3.14, -3.14], "Ga": [0.04, -0.04]}, "list_of_orders": [{"order": "the ground state's order (spins opposed in half of the Cr–Cr pairs at 6.41 Å)", "energy_meV_per_magnetic_atom": -91}, {"order": "spins opposed in 2/3 of the Cr–Cr pairs at 6.41 Å", "energy_meV_per_magnetic_atom": -30}, {"order": "parallel spins", "energy_meV_per_magnetic_atom": 0}]}, "structure": {"cell": {"a": 9.067}, "sites": [["La", "8c", 0.25, 0.25, 0.25], ["Cr", "4a", 0, 0, 0], ["Ga", "24e", 0.2897, 0, 0]], "relaxed_in": "r²SCAN", "starting_structure": "a guess, made by putting other elements into a known structure and scaling its cell"}, "ground_state": {"method": "r²SCAN", "program": "dft", "energy_above_hull_meV_per_atom": 18}, "notes_on_the_results": {"notes": ["By their coarse meshes of k-points, the list's energies can be several meV off.", "Spins are opposed in half of the Cr–Cr pairs at 6.41 Å and in all at 9.07 Å. The spins form alternating (111) layers, 5.2 Å apart. With its spins parallel, the net moment is 2.70 μB per formula unit, which counts the spin outside the spheres too.", "This is the lowest state found from three collinear starts. The list's distances and energies, per Cr, are from rougher runs with fewer k-points, on the structure relaxed from parallel spins. With the two compared states relaxed and with the full k-points, this state lies 94 meV per Cr below parallel spins.", "In its magnetic order, a distortion strains the crystal by up to 0.5% and shifts atoms by up to 0.02 Å, which is averaged out in the structure that is given."]}}